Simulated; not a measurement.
{"formula": "TiCu5", "space_group": "Cmmm", "property": "Bader charges", "method": {"name": "r²SCAN, with Bader's analysis of the density", "program": "our DFT code", "known_error": "In our tests on over 100 crystals, our DFT code's and VASP's mean charges of an element differed by 0.01 e in the median, and by about 0.3 e at most, in perchlorates, where our DFT code's match a calculation with all the electrons."}, "notes": ["Sites are numbered by element in the order of the structure's list, and are given only where an element's atoms differ by 0.05 e or more.", "A Bader charge is not an oxidation state: in a salt it's usually smaller, and in an alloy it also counts how the atoms share the space.", "Our own script averages the atoms' charges, and gives any maximum of the density on a bond between two like atoms of a non-metal or metalloid to those atoms.", "Electrons between the atoms, as in an electride, count as an atom's unless the density has a maximum there."], "structure": {"cell": {"a": 3.769, "b": 10.865, "c": 3.618}, "sites": [["Ti", "2a", 0, 0, 0], ["Cu", "2c", 0.5, 0, 0.5], ["Cu", "4i", 0, 0.3314, 0], ["Cu", "4j", 0, 0.1703, 0.5]], "relaxed_in": "r²SCAN", "starting_structure": "a calculated one from the Alexandria database"}, "values": {"mean_charges_e": {"Ti": 1.44, "Cu": -0.29}, "charges_of_unlike_sites_e": {"Cu1": -0.46, "Cu2": -0.24, "Cu3": -0.25}, "mean_basin_volumes_Å3": {"Ti": 9.7, "Cu": 12.9}}, "ground_state": {"method": "r²SCAN", "program": "our DFT code", "energy_above_hull_meV_per_atom": 92, "magnetic_order": "none"}, "notes_on_the_results": {"notes": ["The remaining notes are on the crystal's structure and ground state.", "Another structure of this formula, one built by analogy with a form of ZrCu₅, in space group F-43m, lies 31 meV per atom below the crystal."]}, "run_times": {"this_property": ["Our DFT code, r²SCAN single point with Bader charges (6 atoms, 1,200 k-points): 57 s on 4 vCPUs (Intel Xeon)."]}}